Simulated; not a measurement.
{"material": "P4/mbm Nb₃B₂(100) on Cmc2₁ WP₂(010)", "family": "joints between two conductors", "design": {"substrate": "WP2", "film": "Nb3B2", "fit": 1}, "method": "One abrupt interface between two stoichiometric slabs in vacuum, at 0 K, with the film strained to the substrate. Indices are on the axes of each space group's standard setting. Each crystal was relaxed beforehand in r²SCAN+rVV10 in VASP. The learned potential PET-MAD ranked its faces and endings, and with D3 chose the arrangement, and but for magnetic metals and some other magnets set the film's thinning and inner displacements and each slab's far face, which DFT holds as they are. r²SCAN+rVV10 in our DFT code (PAW, 480 eV, dipole correction) relaxed up to 6 Å on each side of the interface, and the same atoms of each slab alone, for up to three pairs of endings. The values are those of the pair with the highest work of separation less the cost of its two cuts, which is the potential's less what the bare slabs gain in DFT.", "check_against_measurements": {"summary": "The works were compared with published values for 30 pairs. The 6 pairs of solid elements, whose values rest on estimated surface energies, were 0.27 J/m² off (root mean square), but the 24 of a metal on a carbide, nitride or boride, mostly measured as liquid drops and then raised by 28% (the median by which the solid metals' calculated surface energies exceed their liquids' measured surface tensions), were 1.3 J/m² too high on average, and their differences hardly beat predicting none (1.15 against 1.26 J/m²). The work functions of 41 faces, nearly all of elements, were 0.31 eV off, and 0.11 eV too low on average. Works between other compounds, and the distance, are unchecked. About a fifth of the library was added after this comparison: most of its magnets, ordered alloys and semimetals, every crystal of over 24 atoms, and those with Pr, Nd or a noble gas.", "properties": {"work of separation": {"bar": "missed, with an error in a change of 1.18 J/m², against a bar of 0.45 and 1.44 for predicting no change", "least_change_taken_as_resolved": "1.45 J/m²"}, "contact potential": {"bar": "missed, with an error in a change of 0.41 eV, against a bar of 0.30 and 0.82 for predicting no change", "least_change_taken_as_resolved": "0.45 eV"}}}, "warnings": ["Nothing tests how far the two crystals would react in time, or whether this interface could be grown. Other faces, endings or oxygen contents can give very different values."], "caution": "Some of these results are doubtful; see the notes after them.", "substrate": {"formula": "WP2", "space_group": "Cmc2_1", "lattice_lengths_A": [3.172, 11.144, 4.972], "face": "(010)", "cells_in_the_ending": 1, "outer_planes_before_relaxing": "P, WP at 1.3 Å", "on_the_relaxed_bare_face": "each element's outermost atom lies at a depth of 0.0 Å for P and 1.4 Å for W", "bare_work_function_eV": 5.05}, "film": {"formula": "Nb3B2", "space_group": "P4/mbm", "lattice_lengths_A": [6.195, 6.195, 3.289], "face": "(100)", "cells_in_the_ending": 1, "outer_planes_before_relaxing": "Nb, B at 0.7 Å, Nb at 1.1 Å, Nb at 2.0 Å", "on_the_relaxed_bare_face": "each element's outermost atom lies at a depth of 0.0 Å for Nb and 0.8 Å for B", "note": "The lattice lengths are the unstrained crystal's, and the bare levels the strained film's.", "bare_work_function_eV": 3.49}, "fit": "3 cells of Nb₃B₂(100) on 4 of WP₂(010), with [010] along [100], in 63.1 Å² and 132 atoms; the film is strained by +2.4% and +0.8% in the plane and −0.4% along its normal", "values": {"work_of_separation_J_per_m2": 3.86, "shortest_distance_across_A": 1.95, "contact_potential_eV": -1.56}, "standard_errors": {}, "definitions": {"work_of_separation_J_per_m2": "The energy to part the interface into two relaxed slabs, with the film still strained.", "shortest_distance_across_A": "The shortest distance between an atom of the substrate and one of the film.", "contact_potential_eV": "The film's work function less the substrate's, on the bare faces that join."}, "search": ["the learned potential PET-MAD, with D3's dispersion, relaxed 30 placings of 3 pairs of endings, and has a work of separation of 3.92 J/m² for this one", "WP₂ ends, before relaxing and in one cell of its face, in P, WP at 1.3 Å", "Nb₃B₂ ends, before relaxing and in one cell of its face, in Nb, B at 0.7 Å, Nb at 1.1 Å, Nb at 2.0 Å"], "other_endings": ["in the same DFT with Nb₃B₂ ending in Nb, B at 0.5 Å, Nb at 1.1 Å, B at 1.8 Å, which ranks 0.57 J/m² behind: contact potential −1.07 eV and work of separation 2.95 J/m², with a bare work function of 3.97 eV for Nb₃B₂ and B–P nearest across (its joined cell's furthest atom, of P, moved 1.72 Å; less sure, for a rearranged joined cell and the start of a reaction or of mixing)", "in the same DFT with Nb₃B₂ ending in B, Nb at 0.5 Å, Nb at 1.3 Å, B at 1.8 Å, which ranks 1.00 J/m² behind: contact potential −0.52 eV and work of separation 2.84 J/m², with a bare work function of 4.53 eV for Nb₃B₂ and B–P nearest across (its joined cell's furthest atom, of P, moved 0.66 Å)"], "bonding": "shortest distance across 1.95 Å (B–P, the film's atom first); contacts within 1.17 times their covalent radii and 0.7 Å of both atoms' shortest: B–P 4.8 per nm² at 1.95–2.05 Å, Nb–P 23.8 per nm² at 2.43–3.04 Å, Nb–W 4.8 per nm² at 2.88–3.00 Å", "structure": {"cell_A": [[6.343, 0.0, 0.0], [0.0, 9.944, 0.0], [0.0, 0.0, 43.2]], "symbols": "P W P P W P P W P P W P P W P P W P P W P P W P P W P P W P P W P P W P P W P P W P P W P P W P P W P P W P P W P P W P P W P P W P P W P P W P B Nb Nb B Nb B Nb Nb B Nb B Nb Nb B Nb B Nb Nb B Nb B Nb Nb B Nb B Nb Nb B Nb B Nb Nb B Nb B Nb Nb B Nb B Nb Nb B Nb B Nb Nb B Nb B Nb Nb B Nb B Nb Nb B Nb", "substrate_atoms": 72, "positions_from_the_learned_potential_A": [[1.59, 3.79, 7.5], [0.0, 2.5, 8.91], [1.59, 0.56, 8.87], [1.59, 3.08, 10.64], [3.18, 4.97, 10.8], [1.59, 1.46, 12.04], [3.17, 3.98, 13.13], [1.59, 2.48, 14.33], [3.17, 0.58, 14.59], [3.17, 3.07, 16.14], [1.59, 4.97, 16.41], [3.17, 1.49, 17.61], [1.58, 3.98, 18.69], [6.34, 2.49, 19.86], [1.56, 0.59, 20.03], [1.58, 2.9, 21.74], [3.15, 4.82, 21.91], [1.9, 1.18, 23.9], [1.59, 8.76, 7.5], [0.0, 7.47, 8.91], [1.59, 5.54, 8.87], [1.59, 8.05, 10.64], [3.18, 9.94, 10.8], [1.59, 6.43, 12.04], [3.17, 8.95, 13.13], [1.59, 7.45, 14.33], [3.17, 5.55, 14.59], [3.17, 8.04, 16.14], [1.59, 9.94, 16.41], [3.17, 6.47, 17.61], [1.59, 8.87, 18.68], [6.31, 7.46, 19.97], [1.57, 5.55, 20.17], [1.48, 8.08, 21.79], [3.12, 0.05, 21.82], [1.81, 4.78, 23.96], [4.76, 3.79, 7.5], [3.18, 2.5, 8.91], [4.76, 0.56, 8.87], [4.76, 3.08, 10.64], [0.0, 4.97, 10.8], [4.76, 1.46, 12.04], [6.34, 3.98, 13.13], [4.76, 2.48, 14.33], [6.34, 0.58, 14.59], [6.34, 3.07, 16.14], [4.76, 4.97, 16.41], [6.34, 1.49, 17.61], [4.76, 3.99, 18.7], [3.17, 2.49, 19.87], [4.77, 0.57, 20.09], [4.77, 3.1, 21.68], [0.08, 4.84, 21.94], [5.12, 1.42, 23.11], [4.76, 8.76, 7.5], [3.18, 7.47, 8.91], [4.76, 5.54, 8.87], [4.76, 8.05, 10.64], [0.0, 9.94, 10.8], [4.76, 6.43, 12.04], [6.34, 8.95, 13.13], [4.76, 7.45, 14.33], [6.34, 5.55, 14.59], [6.34, 8.04, 16.14], [4.76, 9.94, 16.41], [6.34, 6.47, 17.61], [4.74, 8.89, 18.7], [3.18, 7.47, 20.02], [4.79, 5.56, 20.19], [4.74, 8.18, 21.94], [0.03, 0.02, 21.81], [4.89, 5.74, 23.59], [0.3, 9.64, 35.7], [1.91, 1.34, 35.48], [5.19, 1.35, 34.73], [3.39, 9.63, 34.22], [0.92, 9.63, 33.53], [4.76, 9.63, 32.97], [3.0, 1.34, 32.47], [6.12, 1.34, 31.62], [1.6, 9.63, 31.13], [4.1, 9.63, 30.52], [0.27, 9.63, 29.86], [2.05, 1.35, 29.41], [5.23, 1.34, 28.52], [3.44, 9.62, 28.11], [0.91, 9.6, 27.43], [4.79, 9.61, 26.75], [2.99, 1.36, 26.41], [6.17, 1.32, 25.44], [1.66, 9.62, 25.23], [3.98, 9.65, 24.39], [0.3, 3.01, 35.7], [1.91, 4.66, 35.48], [5.19, 4.66, 34.73], [3.39, 3.0, 34.22], [0.92, 3.0, 33.53], [4.76, 3.0, 32.97], [3.0, 4.66, 32.47], [6.12, 4.66, 31.62], [1.6, 3.0, 31.13], [4.1, 3.0, 30.52], [0.27, 3.0, 29.86], [2.06, 4.66, 29.4], [5.24, 4.65, 28.54], [3.44, 3.02, 28.09], [0.93, 3.01, 27.42], [4.78, 3.0, 26.73], [3.02, 4.69, 26.39], [6.11, 4.63, 25.45], [1.65, 2.97, 25.12], [3.88, 3.16, 24.21], [0.3, 6.32, 35.7], [1.91, 7.97, 35.48], [5.19, 7.98, 34.73], [3.39, 6.32, 34.22], [0.92, 6.32, 33.53], [4.76, 6.32, 32.97], [3.0, 7.97, 32.47], [6.12, 7.97, 31.62], [1.6, 6.32, 31.13], [4.1, 6.32, 30.52], [0.27, 6.31, 29.86], [2.05, 7.97, 29.41], [5.23, 7.97, 28.55], [3.45, 6.32, 28.12], [0.9, 6.32, 27.43], [4.8, 6.33, 26.87], [2.99, 7.96, 26.39], [6.06, 7.88, 25.39], [1.64, 6.3, 25.22], [2.94, 7.26, 23.49]], "relaxed_positions_A": [[1.59, 3.79, 7.5], [0.0, 2.5, 8.91], [1.59, 0.56, 8.87], [1.59, 3.08, 10.64], [3.18, 4.97, 10.8], [1.59, 1.46, 12.04], [3.17, 3.98, 13.13], [1.59, 2.48, 14.33], [3.17, 0.58, 14.59], [3.17, 3.07, 16.14], [1.59, 4.97, 16.41], [3.17, 1.49, 17.61], [1.58, 3.99, 18.7], [6.34, 2.49, 19.87], [1.59, 0.6, 20.08], [1.57, 3.02, 21.76], [3.2, 4.82, 21.92], [2.69, 1.07, 24.02], [1.59, 8.76, 7.5], [0.0, 7.47, 8.91], [1.59, 5.54, 8.87], [1.59, 8.05, 10.64], [3.18, 9.94, 10.8], [1.59, 6.43, 12.04], [3.17, 8.95, 13.13], [1.59, 7.45, 14.33], [3.17, 5.55, 14.59], [3.17, 8.04, 16.14], [1.59, 9.94, 16.41], [3.17, 6.47, 17.61], [1.59, 8.89, 18.72], [6.35, 7.42, 19.97], [1.62, 5.55, 20.19], [1.5, 8.1, 21.89], [3.15, 0.06, 21.84], [2.41, 4.65, 24.12], [4.76, 3.79, 7.5], [3.18, 2.5, 8.91], [4.76, 0.56, 8.87], [4.76, 3.08, 10.64], [0.0, 4.97, 10.8], [4.76, 1.46, 12.04], [6.34, 3.98, 13.13], [4.76, 2.48, 14.33], [6.34, 0.58, 14.59], [6.34, 3.07, 16.14], [4.76, 4.97, 16.41], [6.34, 1.49, 17.61], [4.74, 3.98, 18.68], [3.15, 2.47, 19.87], [4.74, 0.58, 20.08], [4.74, 2.99, 21.67], [-0.0, 4.88, 21.9], [6.65, 1.82, 23.21], [4.76, 8.76, 7.5], [3.18, 7.47, 8.91], [4.76, 5.54, 8.87], [4.76, 8.05, 10.64], [0.0, 9.94, 10.8], [4.76, 6.43, 12.04], [6.34, 8.95, 13.13], [4.76, 7.45, 14.33], [6.34, 5.55, 14.59], [6.34, 8.04, 16.14], [4.76, 9.94, 16.41], [6.34, 6.47, 17.61], [4.76, 8.88, 18.72], [3.17, 7.46, 20.05], [4.82, 5.56, 20.17], [4.78, 8.17, 21.9], [-0.02, -0.0, 21.79], [5.1, 5.7, 23.75], [1.0, 9.54, 35.76], [2.62, 1.25, 35.54], [5.9, 1.25, 34.79], [4.1, 9.53, 34.28], [1.63, 9.53, 33.59], [5.46, 9.53, 33.03], [3.7, 1.25, 32.53], [6.83, 1.25, 31.68], [2.31, 9.53, 31.19], [4.81, 9.53, 30.57], [0.98, 9.53, 29.92], [2.76, 1.25, 29.45], [5.93, 1.24, 28.59], [4.14, 9.52, 28.13], [1.63, 9.49, 27.49], [5.49, 9.51, 26.77], [3.73, 1.24, 26.42], [6.88, 1.22, 25.55], [2.35, 9.46, 25.21], [4.83, 9.55, 24.22], [1.0, 2.91, 35.76], [2.62, 4.56, 35.54], [5.9, 4.56, 34.79], [4.1, 2.9, 34.28], [1.63, 2.9, 33.59], [5.46, 2.9, 33.03], [3.7, 4.56, 32.53], [6.83, 4.56, 31.68], [2.31, 2.91, 31.19], [4.81, 2.9, 30.57], [0.98, 2.9, 29.92], [2.76, 4.56, 29.46], [5.93, 4.56, 28.61], [4.14, 2.92, 28.12], [1.62, 2.91, 27.48], [5.48, 2.9, 26.8], [3.73, 4.61, 26.42], [6.71, 4.56, 25.51], [2.35, 2.92, 25.23], [4.56, 2.99, 24.1], [1.0, 6.22, 35.76], [2.62, 7.88, 35.54], [5.9, 7.88, 34.79], [4.1, 6.22, 34.28], [1.63, 6.22, 33.59], [5.46, 6.22, 33.03], [3.7, 7.88, 32.53], [6.83, 7.88, 31.68], [2.31, 6.22, 31.19], [4.81, 6.22, 30.57], [0.98, 6.21, 29.92], [2.76, 7.87, 29.47], [5.92, 7.88, 28.62], [4.14, 6.23, 28.16], [1.59, 6.22, 27.5], [5.49, 6.24, 26.92], [3.73, 7.86, 26.41], [6.81, 7.83, 25.47], [2.24, 6.17, 25.32], [3.12, 7.35, 23.53]], "largest_force_eV_per_A": 0.061}, "notes_on_the_results": {"warnings": ["The joined cell has rearranged, moving an atom of P in WP₂ by 2.2 Å and an atom of Nb in Nb₃B₂ by 2.2 Å, and another search could end elsewhere.", "The crystals have begun to react or mix, and the values include that. These atoms have lost at least half of their shortest bonds to their own crystal, and are bonded to the other: 3 P of WP₂ (from P to Nb) and 1 P of WP₂ (from P to B)."]}, "run_times": ["structure search with the learned potential PET-MAD and D3 (132 atoms): 387 s on 16 vCPUs (AMD EPYC).", "r²SCAN+rVV10 relaxation of a slab in our DFT code, 8 runs (60 to 132 atoms): 66 to 1,204 s each on 16 vCPUs (AMD EPYC, Intel Xeon).", "r²SCAN+rVV10 single point of a slab in our DFT code, 7 runs (60 to 132 atoms): 27 to 321 s each on 16 vCPUs (AMD EPYC)."]}